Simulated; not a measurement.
{"subject": "A step of wet etching: the Si–Si bond of Si(SiH₃)₂(OH)–SiH₃, attacked in water by water, helped by HF, with 3 further water molecules", "context": "The cluster is a free molecule that stands for one site of silicon, with no lattice to hold it. The etchant is met in dilute HF. Clusters and etchants are crossed systematically, so this needn't be a workable etch, and one step's rate isn't a film's etch rate.", "cluster_smiles": "O[Si:1]([SiH3])([SiH3])[SiH3:2]", "etchant_smiles": "[OH2:3].F", "numbered_atoms": "1 is the centre, 2 leaves it, and 3 or an atom like it attacks. Protons on N, O, S and halogens are free to move, so the names are of the starting forms.", "total_charge": 0, "method": {"search": "A learned potential (OrbMol-v2), with a correction for the solvent that we fitted to DFT, searched at random for the complexes, intermediates and saddles, with protons passing directly or by way of the other molecules. It kept only paths on which the named etchant breaks the named bond, though a water may bind the centre too, and which leave the cluster's other bonds whole. So an attack by another of the molecules, on another bond or on a capping group may be faster. Most of that search ran on a quicker network that we taught to copy the potential, which then refined the lowest. All structures are closed shells, so no path by way of radicals, or of the solid's own electrons and holes, was searched.", "structures_and_vibrations": "B3LYP-D4 in PySCF, in a C-PCM continuum of water with SMD's radii (but at least 2 Å for metals), then converged the lowest candidates, followed each saddle downhill to both its ends by relaxations in short steps, and gave the vibrations, by differences of its forces. Its basis is def2-SVP on H to F, and def2-TZVP on heavier atoms without the main groups' f functions, with diffuse functions on N, chalcogens and halogens. Every structure, vibration and energy here is from DFT or beyond. ", "energies": "Final energies are single points by PySCF, in the def2-TZVPD basis with density fitting, in SMD's continuum of water at 25 °C, with SMD18's radii for Br and I and at least 2 Å for each metal. Elements past Kr have def2's scalar-relativistic core potentials, and there is no other relativity, no spin–orbit coupling and no counterpoise correction. The second continuum is C-PCM, with 1.2 times the van der Waals radii (1.32 Å for H, and at least 2.4 Å for metals) and no surface tensions. The values in a vacuum are on the same structures. There most ions with two or more negative charges don't bind their last electrons, which only the basis holds in. CCSD(T) is a composite estimate of its basis limit in a vacuum, with ωB97M-V's solvation energy added: Hartree–Fock in quadruple zeta, MP2's correlation extrapolated from triple and quadruple zeta (both by PySCF), and Psi4's DLPNO-CCSD(T) less its local MP2 in triple zeta, with its normal cut-offs, but for a tight one on pairs and looser ones on triples. The bases are jun-cc-pV(n+d)Z for H, B to F and Al to Cl, cc-pwCVnZ for the d block, and aug-cc-pwCVnZ less its highest diffuse shell for the heavier p block, with core potentials from Cu on. The d block's outer cores and the heavier p block's d shells are correlated, and other cores are frozen. On 14 small reactions of ours, the local approximation was 0.014 eV (0.6% of their mean size) from canonical CCSD(T) on average, and at most 0.04 eV (3%), and bound every complex a little too weakly.", "charges_and_bond_orders": "Charges, Wiberg's bond orders (both in intrinsic atomic orbitals) and frontier levels are ωB97M-V's in SMD. Atoms are numbered by their lines in that point's own structure, and angles are in degrees.", "free_energies": "A free energy adds to each method's energy the zero-point and thermal terms of a rigid rotor and harmonic oscillator, with Grimme's free-rotor entropy for soft modes, at 1 mol/L. Each state is the lowest arrangement that was found for it, with no symmetry number or entropy of conformers, so values are for one bond. Changes of conformer and of hydrogen bonds, the moves of protons away from an intermediate's centre or within the reactants' and products' complexes, and a metal's uptake of water are all taken to be fast.", "barriers_and_rates": "The barrier is the largest rise in free energy along the path, from the separate reactants, their complex, or any intermediate that is reached before that rise's top. B3LYP-D4, with estimated thermal terms, judges which minima off the path are so reached. But where such a minimum seemed deep enough to raise the barrier, and its way in lay within about 30 kJ/mol of that top, ωB97M-V at 25 °C settles it for all methods. Every method's barrier is along the path that is lowest by ωB97M-V, which needn't be its own lowest. Rates are Eyring's, with no tunnelling or recrossing. The continuum is that of pure water at 25 °C at every temperature, which is a rough stand-in for a hot or concentrated bath, and its own entropy is counted in the energy. Bringing molecules together costs a gas's entropy here, so a barrier from the separate reactants probably grows too fast with temperature, by roughly 15 kJ/mol in 100 K, and these rates give no reliable activation energy."}, "known_errors": "These calculations missed their check against measurements, in every method. On 31 measured rates of molecules in water, ωB97M-V's barriers are 13 kJ/mol (17%) off on average, which is over a hundredfold in rate. It orders 49 of 53 clearly different pairs of molecules' rates rightly, but its differences are about as far off as the measured ones are large. Against 19 etch rates of Si, Ge and their compounds, each taken as one site's barrier, it's 27 kJ/mol (30%) off, and orders only 16 of 21 clear pairs rightly, so it doesn't predict selectivities. Its 22 activation energies are 30 kJ/mol (51%) too low on average. No molecule tested an oxidation, fluoride's attack on Si, or any bond of Si or Ge but Si–O, and nothing tested HfO₂, ZrO₂, a low-k film or any III–V compound but AlN. For Si–Si and Si–H bonds, ωB97M-V's barriers are 4 kJ/mol (5%) off on average against five etch rates of silicon, in baths with no oxidant. Water's own path also runs in such a bath, so a barrier above water's doesn't mean that this etchant slows the step. In our own tests, three new searches in place of the one, with an earlier and less thorough way of following them up, moved 102 barriers by 4 kJ/mol (6%) on average, 13 of them by over 10, and by at most 26. Converging and vibrating the structures again in a triple-zeta basis on every atom moved 21 smaller cases' barriers by 1.2 kJ/mol (1.4%) on average, and by at most 4. The forces leave out the grid's response. Adding it, on a finer grid, moved 34 structures' free energies by 0.3 kJ/mol on average (0.4% of a typical barrier), and by at most 3.", "separate_reactants": {"about": "The zero of every level is the cluster alone at 1 mol/L, and the etchant together with its waters at 1 mol/L, each in the continuum.", "cluster": {"centre": "Si2", "centre's_charge": 0.52, "centre's_neighbours": [{"atoms": "Si2–Si5", "group": "SiH₃, which leaves", "length_ang": 2.355, "bond_order": 0.95, "charge": 0.36}, {"atoms": "Si2–O1", "group": "OH", "length_ang": 1.682, "bond_order": 0.74, "charge": -0.9, "hydrogen_bonds_accepted": 0, "angle_from_the_leaving_atom": 111}, {"atoms": "Si2–Si3", "group": "SiH₃", "length_ang": 2.348, "bond_order": 0.97, "charge": 0.39, "angle_from_the_leaving_atom": 110}, {"atoms": "Si2–Si4", "group": "SiH₃", "length_ang": 2.355, "bond_order": 0.95, "charge": 0.36, "angle_from_the_leaving_atom": 109}], "highest_filled_eV": -9.275, "lowest_empty_eV": 0.667}, "etchant_with_its_waters": {"molecules": "HF + 4 H₂O", "highest_filled_eV": -11.544, "imaginary_modes_counted_as_real_per_cm": ["13i"]}}, "mechanism": "associative: the centre takes a new group, and the bond breaks afterwards", "lowest_path_found": [{"point": "the reactants' complex", "molecules": "Si₄H₁₀O + HF + 4 H₂O", "free_energy_at_25_C_kJ_per_mol": {"ωB97M-V": 22.8, "PBE0-D3(BJ)": 17.4, "r²SCAN-D4": 15.9, "LC-ωPBE-D3(BJ)": 22.0, "ωB97M-V in C-PCM": 23.7}, "energy_without_thermal_terms_by_ωB97M-V_kJ_per_mol": -33.0, "centre": "Si2", "centre's_charge": 0.48, "centre's_neighbours": [{"atoms": "Si2–Si5", "group": "SiH₃, which leaves", "length_ang": 2.354, "bond_order": 0.96, "charge": 0.37}, {"atoms": "Si2–O1", "group": "OH", "length_ang": 1.682, "bond_order": 0.73, "charge": -0.86, "hydrogen_bonds_accepted": 2, "angle_from_the_leaving_atom": 110}, {"atoms": "Si2–Si3", "group": "SiH₃", "length_ang": 2.348, "bond_order": 0.98, "charge": 0.39, "angle_from_the_leaving_atom": 111}, {"atoms": "Si2–Si4", "group": "SiH₃", "length_ang": 2.353, "bond_order": 0.96, "charge": 0.37, "angle_from_the_leaving_atom": 110}]}, {"point": "saddle 1", "what": "Between the two ends of its descents, Si2–O10 forms and H29 moves from O10 to F7.", "unstable_mode_per_cm": "210i", "that_mode_mostly_changes": ["O10–H29", "Si2–O10", "F7–H29"], "free_energy_at_25_C_kJ_per_mol": {"ωB97M-V": 109.2, "PBE0-D3(BJ)": 105.6, "r²SCAN-D4": 99.7, "LC-ωPBE-D3(BJ)": 109.2, "ωB97M-V in C-PCM": 119.1}, "energy_without_thermal_terms_by_ωB97M-V_kJ_per_mol": 50.9, "centre": "Si2", "centre's_charge": 0.6, "centre's_neighbours": [{"atoms": "Si2–Si5", "group": "SiH₃, which leaves", "length_ang": 2.424, "bond_order": 0.86, "charge": 0.23}, {"atoms": "Si2–O1", "group": "OH", "length_ang": 1.722, "bond_order": 0.66, "charge": -0.83, "hydrogen_bonds_accepted": 1, "angle_from_the_leaving_atom": 97}, {"atoms": "Si2–Si3", "group": "SiH₃", "length_ang": 2.353, "bond_order": 0.94, "charge": 0.36, "angle_from_the_leaving_atom": 98}, {"atoms": "Si2–Si4", "group": "SiH₃", "length_ang": 2.347, "bond_order": 0.95, "charge": 0.36, "angle_from_the_leaving_atom": 95}, {"atoms": "Si2–O10", "group": "OH", "length_ang": 2.179, "bond_order": 0.23, "charge": -0.79, "hydrogen_bonds_accepted": 2, "angle_from_the_leaving_atom": 176}], "other_changing_bonds": [{"atoms": "F7–H29", "length_ang": 1.123, "bond_order": 0.42}, {"atoms": "O10–H29", "length_ang": 1.231, "bond_order": 0.41}]}, {"point": "intermediate 1", "what": "an adduct", "molecules": "Si₄H₁₁O₂⁻ + H₃O⁺ + HF + 2 H₂O", "free_energy_at_25_C_kJ_per_mol": {"ωB97M-V": 102.5, "PBE0-D3(BJ)": 94.4, "r²SCAN-D4": 85.0, "LC-ωPBE-D3(BJ)": 105.3, "ωB97M-V in C-PCM": 110.9}, "energy_without_thermal_terms_by_ωB97M-V_kJ_per_mol": 39.1, "centre": "Si2", "centre's_charge": 0.72, "centre's_neighbours": [{"atoms": "Si2–Si5", "group": "SiH₃, which leaves", "length_ang": 2.509, "bond_order": 0.77, "charge": 0.15}, {"atoms": "Si2–O1", "group": "OH", "length_ang": 1.868, "bond_order": 0.41, "charge": -0.84, "hydrogen_bonds_accepted": 2, "angle_from_the_leaving_atom": 173}, {"atoms": "Si2–Si3", "group": "SiH₃", "length_ang": 2.358, "bond_order": 0.93, "charge": 0.31, "angle_from_the_leaving_atom": 89}, {"atoms": "Si2–Si4", "group": "SiH₃", "length_ang": 2.357, "bond_order": 0.93, "charge": 0.31, "angle_from_the_leaving_atom": 90}, {"atoms": "Si2–O10", "group": "OH", "length_ang": 1.737, "bond_order": 0.62, "charge": -0.83, "hydrogen_bonds_accepted": 1, "angle_from_the_leaving_atom": 91}], "imaginary_modes_counted_as_real_per_cm": ["36i"]}, {"point": "saddle 2", "what": "Between the two ends of its descents, Si2–Si5 breaks, H28 moves from O10 to Si5 and H29 moves from O6 to O10.", "unstable_mode_per_cm": "42i", "that_mode_mostly_changes": ["Si2–Si5", "Si5–H28"], "free_energy_at_25_C_kJ_per_mol": {"ωB97M-V": 125.6, "PBE0-D3(BJ)": 126.8, "r²SCAN-D4": 122.5, "LC-ωPBE-D3(BJ)": 140.8, "ωB97M-V in C-PCM": 140.1}, "energy_without_thermal_terms_by_ωB97M-V_kJ_per_mol": 66.2, "centre": "Si2", "centre's_charge": 1.0, "centre's_neighbours": [{"atoms": "Si2–Si5", "group": "SiH₃, which leaves", "length_ang": 3.568, "bond_order": 0.1, "charge": -0.26}, {"atoms": "Si2–O1", "group": "OH", "length_ang": 1.68, "bond_order": 0.74, "charge": -0.86, "hydrogen_bonds_accepted": 1, "angle_from_the_leaving_atom": 169}, {"atoms": "Si2–Si3", "group": "SiH₃", "length_ang": 2.353, "bond_order": 0.94, "charge": 0.34, "angle_from_the_leaving_atom": 75}, {"atoms": "Si2–Si4", "group": "SiH₃", "length_ang": 2.352, "bond_order": 0.94, "charge": 0.35, "angle_from_the_leaving_atom": 79}, {"atoms": "Si2–O10", "group": "OH", "length_ang": 1.701, "bond_order": 0.64, "charge": -0.84, "hydrogen_bonds_accepted": 2, "angle_from_the_leaving_atom": 67}], "other_changing_bonds": [{"atoms": "Si5–H28", "length_ang": 2.357, "bond_order": 0.14}]}, {"point": "the products' complex", "molecules": "Si₃H₈O₂ + SiH₄ + HF + 3 H₂O", "free_energy_at_25_C_kJ_per_mol": {"ωB97M-V": -58.8, "PBE0-D3(BJ)": -39.1, "r²SCAN-D4": -53.0, "LC-ωPBE-D3(BJ)": -47.0, "ωB97M-V in C-PCM": -58.4}, "energy_without_thermal_terms_by_ωB97M-V_kJ_per_mol": -111.4, "centre": "Si2", "centre's_charge": 1.07, "centre's_neighbours": [{"atoms": "Si2–Si5", "group": "SiH₄, which leaves", "length_ang": 4.129, "bond_order": 0, "charge": 0.57}, {"atoms": "Si2–O1", "group": "OH", "length_ang": 1.68, "bond_order": 0.69, "charge": -0.88, "hydrogen_bonds_accepted": 1}, {"atoms": "Si2–Si3", "group": "SiH₃", "length_ang": 2.354, "bond_order": 0.94, "charge": 0.34}, {"atoms": "Si2–Si4", "group": "SiH₃", "length_ang": 2.361, "bond_order": 0.92, "charge": 0.32}, {"atoms": "Si2–O10", "group": "OH", "length_ang": 1.649, "bond_order": 0.78, "charge": -0.88, "hydrogen_bonds_accepted": 1}]}], "barrier": {"at_25_C_kJ_per_mol": {"ωB97M-V": 125.6, "PBE0-D3(BJ)": 126.8, "r²SCAN-D4": 122.5, "LC-ωPBE-D3(BJ)": 140.8, "ωB97M-V in C-PCM": 140.1}, "range_over_the_methods_kJ_per_mol": 18.3, "that_range_as_percent_of_ωB97M-V's_barrier": 15, "by_ωB97M-V_it_runs": "from the separate reactants to saddle 2", "its_parts_by_ωB97M-V_kJ_per_mol": {"energy_in_a_vacuum": 125.6, "the_continuum": -59.4, "zero_point_energy": 3.4, "thermal_enthalpy": -3.0, "minus_T_times_entropy": 59.0}, "the_same_rise_by_the_structures'_B3LYP-D4_kJ_per_mol": 133.7}, "rates": [{"celsius": 25, "barrier_by_ωB97M-V_kJ_per_mol": 125.6, "log10_of_the_rate_per_second_with_1_mol_per_L_of_etchant": {"ωB97M-V": -9.2, "PBE0-D3(BJ)": -9.4, "r²SCAN-D4": -8.7, "LC-ωPBE-D3(BJ)": -11.9, "ωB97M-V in C-PCM": -11.7}, "log10_of_the_dilute_rate_constant_from_the_separate_reactants_by_ωB97M-V_L_per_mol_s": -9.2}, {"celsius": 80, "barrier_by_ωB97M-V_kJ_per_mol": 136.9, "log10_of_the_rate_per_second_with_1_mol_per_L_of_etchant": {"ωB97M-V": -7.4, "PBE0-D3(BJ)": -7.6, "r²SCAN-D4": -6.9, "LC-ωPBE-D3(BJ)": -9.6, "ωB97M-V in C-PCM": -9.5}}], "net_reaction": {"about": "That bond's reaction with the neutral reagent, between separate molecules in the continuum with no explicit water, each at 1 mol/L but for water, which is pure. Against eight measured equilibria, ωB97M-V's net reactions are 28 kJ/mol (109%) too favourable for the four in which HF replaces a borate's OH, and 6 (47%) off on average for the rest.", "smiles": "O + O[Si]([SiH3])([SiH3])[SiH3] >> O[Si](O)([SiH3])[SiH3] + [SiH4]", "free_energy_at_25_C_kJ_per_mol": {"ωB97M-V": -99.7, "PBE0-D3(BJ)": -76.8, "r²SCAN-D4": -91.1, "LC-ωPBE-D3(BJ)": -84.8, "CCSD(T)": -93.1, "ωB97M-V in C-PCM": -104.0}, "energy_without_thermal_terms_by_ωB97M-V_kJ_per_mol": -84.3}, "other_saddles_or_held_points": {"about": "These are the structures' own B3LYP-D4 energies, with no thermal terms, above the reactants' complex. None is on the paths above.", "list": [{"between": ["the reactants' complex", "an adduct"], "is_a_saddle": true, "energy_kJ_per_mol": 90.2, "changing_bonds_ang": ["O–H 1.08", "Si–O 1.93", "F–H 1.74", "F–H 1.13", "O–H 1.39", "O–H 1.22"]}, {"between": ["the products' complex", "an intermediate with the bond broken and a new group on the centre"], "is_a_saddle": true, "energy_kJ_per_mol": 104.0, "changing_bonds_ang": ["O–H 1.15", "O–H 1.36", "Si–H 1.95", "O–H 1.04", "F–H 1.03", "O–H 1.50"]}, {"between": ["an intermediate with the bond broken and a new group on the centre", "a side reaction's product"], "is_a_saddle": true, "energy_kJ_per_mol": 110.7, "changing_bonds_ang": ["Si–Si 3.58", "F–H 1.07", "O–H 1.31"]}, {"between": ["the products' complex", "a side reaction's product"], "is_a_saddle": true, "energy_kJ_per_mol": 116.1, "changing_bonds_ang": ["Si–Si 3.65", "Si–H 2.30", "O–H 1.03", "F–H 1.07", "O–H 1.31", "O–H 1.52"]}, {"between": ["an intermediate with the bond broken and a new group on the centre", "an adduct"], "is_a_saddle": true, "energy_kJ_per_mol": 131.0, "changing_bonds_ang": ["Si–Si 3.29", "O–H 1.41", "O–H 1.07"]}, {"between": ["the reactants' complex", "the products' complex"], "is_a_saddle": true, "energy_kJ_per_mol": 133.3, "changing_bonds_ang": ["Si–Si 3.45", "Si–H 2.58", "O–H 1.22", "F–H 1.13", "F–H 1.47", "O–H 1.03", "O–H 1.06", "O–H 1.43"]}, {"between": ["intermediate 1", "an intermediate with the bond broken and a new group on the centre"], "is_a_saddle": true, "energy_kJ_per_mol": 138.3, "changing_bonds_ang": ["Si–Si 3.03", "O–H 1.09", "O–H 1.38"]}]}, "starts_in_the_search": 8577, "series": ["Si–SiH₃, with OH or SiH₃ on the centre, in which what changes is the number of SiH₃ groups on the centre", "Si(OH)–SiH₃, with SiH₃ or GeH₃ on the centre, in which what changes is the number of GeH₃ groups on the centre", "M(OH) with three M′H₃ groups, one of which leaves, in which what changes is the elements M and M′", "Si(SiH₃)(OH)R–SiH₃, in which what changes is the group R on the centre", "Si(SiH₃)₂(OH)–SiH₃ with each etchant"], "structures_ang": {"the separate cluster": ["O 1.769 0.957 -0.796", "Si 0.400 0.199 -0.180", "Si 0.738 -2.098 -0.523", "Si 0.139 0.630 2.121", "Si -1.545 0.896 -1.312", "H 1.812 1.925 -0.749", "H 1.955 -2.570 0.191", "H -0.440 -2.839 0.001", "H 0.890 -2.403 -1.970", "H 1.317 0.153 2.893", "H -0.026 2.088 2.373", "H -1.073 -0.075 2.619", "H -1.761 2.358 -1.143", "H -2.724 0.178 -0.758", "H -1.449 0.602 -2.767"], "the reactants' complex": ["O -0.103 0.056 0.016", "Si 1.452 0.301 0.609", "Si 2.849 0.321 -1.278", "Si 1.580 2.356 1.749", "Si 2.043 -1.459 2.055", "O -2.967 -0.590 -2.133", "F -4.184 -0.408 -0.099", "O -2.164 0.053 1.655", "O -1.302 1.537 -2.002", "O -0.821 -2.134 -1.534", "H -3.654 -0.493 -1.018", "H 2.780 -0.979 -1.996", "H 2.442 1.401 -2.216", "H 4.254 0.559 -0.852", "H 1.227 3.484 0.846", "H 0.648 2.374 2.908", "H 2.965 2.563 2.251", "H 1.981 -2.765 1.345", "H 3.427 -1.258 2.562", "H 1.116 -1.515 3.218", "H -2.435 0.249 -2.204", "H -2.269 -1.280 -1.972", "H -2.946 -0.138 1.088", "H -0.868 0.046 0.670", "H -2.125 -0.680 2.290", "H -0.699 1.629 -2.756", "H -0.774 1.083 -1.305", "H -0.476 -1.422 -0.946", "H -0.975 -2.891 -0.949"], "saddle 1": ["O -0.889 0.086 -1.314", "Si 0.739 -0.053 -0.771", "Si 2.412 1.087 -1.971", "Si 1.183 -0.630 1.460", "Si 1.173 -2.275 -1.639", "O -1.632 1.759 1.965", "F 1.902 3.291 0.920", "O -2.835 -2.208 1.552", "O -2.797 0.124 0.437", "O 0.217 1.895 0.053", "H -1.135 -0.542 -2.010", "H 3.585 1.367 -1.098", "H 2.907 0.284 -3.125", "H 1.917 2.384 -2.507", "H 1.542 0.494 2.364", "H 2.301 -1.616 1.488", "H -0.009 -1.312 2.039", "H 0.764 -2.476 -3.066", "H 2.640 -2.558 -1.593", "H 0.522 -3.390 -0.880", "H -2.072 2.618 2.066", "H -0.893 1.904 1.301", "H -2.818 -0.801 0.869", "H -1.926 -2.459 1.786", "H -3.141 -2.906 0.950", "H -2.085 0.098 -0.291", "H -2.423 0.800 1.135", "H -0.256 2.414 -0.615", "H 1.108 2.620 0.496"], "intermediate 1": ["O -0.435 -0.937 -0.518", "Si 0.743 0.512 -0.469", "Si -0.193 1.491 -2.399", "Si 2.667 -0.805 -0.813", "Si 2.168 2.558 -0.186", "O -2.234 0.207 2.017", "F -1.780 -2.057 3.069", "O -0.231 -2.642 1.401", "O -3.059 -0.363 -0.322", "O 0.080 0.735 1.121", "H -0.322 -1.438 -1.340", "H -1.234 2.482 -1.997", "H -0.852 0.551 -3.355", "H 0.840 2.246 -3.165", "H 2.419 -2.218 -1.225", "H 3.483 -0.866 0.436", "H 3.534 -0.190 -1.858", "H 1.421 3.856 -0.306", "H 2.884 2.686 1.130", "H 3.252 2.666 -1.213", "H -2.728 -0.017 1.141", "H -2.131 -0.668 2.514", "H -1.038 -2.373 2.270", "H -0.418 -3.523 1.038", "H -0.319 -1.975 0.625", "H -2.123 -0.642 -0.521", "H -3.599 -1.164 -0.406", "H 0.485 1.441 1.643", "H -1.281 0.446 1.686"], "saddle 2": ["O -0.490 -1.692 -1.176", "Si 0.423 -0.295 -0.984", "Si 2.727 -0.764 -1.081", "Si -0.401 1.189 -2.612", "Si 2.015 2.748 -0.018", "O -2.504 0.088 1.321", "F -1.985 -1.370 3.431", "O 0.302 -1.439 2.735", "O -3.188 -1.354 -0.626", "O -0.003 0.220 0.580", "H -0.208 -2.498 -0.714", "H 3.440 0.286 -1.851", "H 2.963 -2.071 -1.760", "H 3.303 -0.846 0.286", "H -1.184 2.285 -1.985", "H -1.297 0.464 -3.558", "H 0.716 1.773 -3.395", "H 1.657 4.051 0.687", "H 3.463 2.648 0.441", "H 2.271 3.325 -1.401", "H -2.885 -0.527 0.561", "H -2.453 -0.457 2.157", "H -0.971 -1.417 3.181", "H 0.322 -0.820 1.960", "H 0.912 -1.066 3.393", "H -2.281 -1.606 -0.925", "H -3.632 -2.186 -0.396", "H 0.506 1.084 0.696", "H -1.537 0.249 1.052"], "the products' complex": ["O -0.810 -1.630 -1.261", "Si 0.203 -0.296 -1.142", "Si -0.330 1.267 -2.819", "Si 2.439 -1.054 -1.151", "Si 2.219 2.492 1.141", "O -2.872 0.891 0.814", "F -1.826 -2.560 2.541", "O 0.339 -0.904 2.523", "O -2.874 -1.803 0.537", "O -0.192 0.411 0.295", "H -0.733 -2.228 -2.022", "H -1.713 1.777 -2.615", "H -0.255 0.621 -4.157", "H 0.613 2.416 -2.797", "H 2.750 -1.755 0.124", "H 3.387 0.077 -1.319", "H 2.640 -2.007 -2.276", "H 3.324 3.405 1.531", "H 2.627 1.097 1.430", "H 1.954 2.650 -0.308", "H -1.909 0.884 0.606", "H -3.284 1.380 0.085", "H -0.387 -1.562 2.600", "H 1.150 -1.428 2.430", "H 0.040 -0.073 1.143", "H -2.181 -1.849 -0.166", "H -2.302 -2.235 1.659", "H 1.009 2.840 1.922", "H -3.024 -0.825 0.649"]}, "run_times": ["search by a learned potential (OrbMol-v2) plus a model of solvation (29 atoms): 717 s on 32 vCPUs (AMD EPYC).", "convergence of saddles, with the descents to their ends, by B3LYP-D4 in C-PCM water, in PySCF, 8 runs (29 atoms): 388 to 2,528 s each on 8 vCPUs (AMD EPYC, Intel Xeon).", "relaxation of the lowest candidates by B3LYP-D4 in C-PCM water, in PySCF, 3 runs (29 atoms): 375 to 654 s each on 8 vCPUs (AMD EPYC, Intel Xeon).", "vibrations by B3LYP-D4 in C-PCM water, in PySCF, 5 runs (29 atoms): 441 to 709 s each on 32 vCPUs (AMD EPYC).", "def2-TZVPD single points in PySCF, in four functionals in SMD water, and in ωB97M-V also in C-PCM and a vacuum, 13 runs (3 to 29 atoms): 18 to 1,518 s each on 4 vCPUs (AMD EPYC, Intel Xeon).", "search by a learned potential (OrbMol-v2) plus a model of solvation, 3 runs (13 to 15 atoms): 21 to 386 s each on 16 vCPUs (AMD EPYC).", "relaxation of the lowest candidates by B3LYP-D4 in C-PCM water, in PySCF, 5 runs (3 to 15 atoms): 15 to 144 s each on 4 vCPUs (AMD EPYC).", "vibrations by B3LYP-D4 in C-PCM water, in PySCF (15 atoms): 125 s on 16 vCPUs (AMD EPYC).", "vibrations by B3LYP-D4 in C-PCM water, in PySCF, 4 runs (3 to 14 atoms): 7 to 368 s each on 4 vCPUs (AMD EPYC).", "search by a learned potential (OrbMol-v2) plus a model of solvation, 2 runs (3 to 5 atoms): 10 to 16 s each on 4 vCPUs (AMD EPYC)."]}